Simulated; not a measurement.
{"material": "amorphous Hf₃₁Al₃₀Si₂₁Y₁₈ oxide", "nominal_atomic_percent": {"Al": 10.87, "Hf": 11.23, "O": 63.77, "Si": 7.61, "Y": 6.52}, "how_its_cells_were_made": "The learned potential PET-MAD-S 1.6 cooled 6 melts of about 100 atoms (starting temperature 4200 to 4400 K) at 93 to 98 K/ps, with its pressure corrected to DFT's, to 45% of their starting temperature, and then to 300 K in a few ps. VASP, in r²SCAN+rVV10 without spin, then relaxed each glass's atoms and volume at 0 K. Springs kept the hot anions from pairing. So fast a quench leaves more disorder than a real glass has, and the composition may really crystallise or unmix.", "cell": "Number 2 of 6. One cell's values scatter about the glass's.", "atoms_in_the_cell": {"Al": 11, "Hf": 12, "O": 65, "Si": 7, "Y": 7}, "structure": {"method": "A learned potential's quench, last relaxed in r²SCAN+rVV10 by our DFT code.", "cubic_cell_side_angstrom": 10.836, "positions_angstrom": {"Al": [[5.48, 3.77, 8.14], [9.53, 2.63, 9.89], [6.88, 9.39, 8.73], [0.02, 2.2, 3.62], [5.72, 5.55, 0.22], [8.09, 0.65, 2.65], [3.62, 4.3, 9.99], [5.33, 6.89, 7.68], [1.77, 9.02, 1.15], [0.48, 7.14, 7.05], [1.03, 8.92, 4.45]], "Hf": [[9.0, 5.02, 4.45], [2.89, 1.74, 1.74], [4.04, 10.13, 3.48], [10.34, 7.32, 1.88], [8.29, 8.61, 4.67], [1.03, 0.76, 9.52], [2.53, 1.59, 5.66], [6.2, 2.19, 0.2], [10.36, 8.63, 9.41], [2.65, 7.1, 9.82], [6.61, 0.42, 5.69], [4.33, 10.31, 0.11]], "O": [[1.23, 7.14, 0.64], [0.61, 1.34, 5.05], [0.94, 8.63, 2.71], [3.62, 10.2, 8.49], [8.79, 8.26, 2.73], [9.77, 7.77, 7.61], [8.49, 4.25, 6.3], [4.66, 5.71, 4.29], [2.65, 5.05, 2.76], [9.35, 7.95, 0.19], [9.27, 5.48, 9.34], [7.36, 6.08, 0.35], [5.62, 3.93, 10.2], [1.13, 2.58, 2.25], [2.61, 0.88, 10.67], [5.2, 9.58, 1.93], [10.23, 9.29, 4.95], [0.05, 10.29, 8.26], [8.08, 10.48, 1.16], [5.2, 7.53, 6.04], [1.58, 1.56, 7.67], [3.17, 3.45, 0.61], [5.0, 3.59, 2.74], [9.57, 1.31, 3.01], [6.1, 10.64, 7.74], [0.77, 9.72, 10.66], [2.31, 3.53, 5.77], [10.57, 3.8, 4.3], [7.58, 1.29, 10.02], [2.0, 5.12, 9.76], [4.99, 1.27, 9.58], [2.26, 10.1, 5.02], [8.51, 9.81, 9.36], [9.43, 2.63, 8.15], [0.47, 5.42, 6.76], [7.38, 10.49, 3.89], [4.36, 5.98, 10.1], [6.06, 5.33, 7.69], [6.21, 2.14, 4.64], [8.37, 3.59, 0.01], [3.78, 8.16, 3.99], [5.06, 5.98, 1.75], [4.84, 1.18, 1.25], [6.76, 2.72, 7.68], [6.45, 7.78, 3.71], [6.76, 7.74, 8.24], [10.52, 6.23, 3.61], [7.46, 4.29, 3.48], [4.98, 10.17, 5.25], [4.3, 1.37, 6.83], [8.42, 1.56, 6.06], [3.38, 1.33, 3.75], [7.99, 9.8, 6.28], [3.75, 3.71, 8.35], [2.69, 10.42, 1.91], [7.05, 2.08, 2.14], [0.48, 2.9, 9.97], [3.72, 7.38, 8.08], [9.88, 5.38, 1.13], [3.24, 8.62, 0.15], [6.03, 9.42, 10.29], [8.44, 6.73, 5.39], [1.21, 7.69, 8.57], [9.94, 0.94, 10.48], [1.5, 7.64, 5.66]], "Si": [[4.68, 0.55, 8.16], [8.25, 2.82, 7.05], [8.54, 0.11, 10.52], [5.1, 7.29, 4.43], [4.28, 5.08, 2.83], [8.72, 5.21, 10.82], [6.43, 3.04, 3.36]], "Y": [[1.16, 4.45, 0.93], [10.07, 0.13, 6.36], [1.46, 5.27, 4.7], [8.25, 6.18, 7.56], [7.0, 8.41, 1.45], [3.43, 8.92, 6.5], [1.4, 3.78, 7.93]]}}, "density": {"method": "The volume that VASP's r²SCAN+rVV10 gave after the learned potential's quench.", "known_error": "It was 4% from the measured density (root mean square) in 45 oxide glasses and dense films.", "g_per_cm3": 5.61}, "thermal_conductivity": {"method": "Calculated by the harmonic theory of Allen and Feldman, in r²SCAN+rVV10 without spin, by our plane-wave PAW DFT code. That relaxed the cell's atoms again at its volume, to 0.003 eV/Å, and found its force constants by perturbation theory, at 500 eV and Γ. They were interpolated to 4×4×4 wavevectors, with the long-ranged forces of the Born charges. A mode's diffusivity sums its couplings to the others by the heat flux, and we gave that sum's delta function a Gaussian's standard deviation of 1.2 meV, which is four spacings of the lower half of the modes. The modes have Bose–Einstein statistics, and the structure is frozen at every temperature. Anharmonicity, the long free paths of sound waves, any electrons' heat and a film's interfaces are left out.", "known_error": "It usually reads low, and it failed its check on films. For about 55 bulk oxide glasses at room temperature, it gave a median 0.8 of the measured value, and 0.65 to 1.1 for eight in ten. About a quarter of those were measured as diffusivities, which we multiplied by our own heat capacities. For 19 oxide and nitride films the median was 0.8 too, but that range was 0.5 to 1.6, and it predicted the changes between one laboratory's films no better than assuming none. In–Zn and In–Ga–Zn oxides read 0.45 to 0.75, and no oxide of Hf or Zr could be checked. Other temperatures are nearly unchecked, and the cold values can be much lower still, as Si₃N₄'s was at 100 K.", "at_300_k_w_per_m_k": 0.822, "along_x_y_and_z_at_300_k_w_per_m_k": [0.773, 0.815, 0.877], "by_temperature_w_per_m_k": {"100 K": 0.404, "150 K": 0.56, "200 K": 0.675, "250 K": 0.76, "300 K": 0.822, "400 K": 0.902, "500 K": 0.948, "600 K": 0.977}}, "dielectric_response": {"method": "Perturbation theory in r²SCAN+rVV10 by our DFT code, on a shifted 2×2×2 mesh, with the ions' part from the harmonic modes at Γ. One soft mode can dominate that part in a cell.", "known_error": "These weren't themselves checked against measurements. In 356 oxide cells both constants were a median 2% above those of a method in VASP, whose static constant erred by about 25% against measured oxides. That one was 1.6 to 1.8 times too high for five of nine films with much La or Zr, and only 0.4 to 0.6 of the four highest measured constants, those of Nb₂O₅, SrTa₂O₆, LaLuO₃ and a bismuth borate.", "electronic_dielectric_constant": 3.42, "static_dielectric_constant": 15.1, "mean_born_charges_e": {"Al": 2.81, "Hf": 4.8, "O": -2.13, "Si": 3.37, "Y": 3.76}}, "run_times": ["r²SCAN+rVV10 relaxation, perturbation theory with a field and Allen–Feldman sums in our DFT code (102 atoms): 547 s on 16 vCPUs (AMD EPYC)."]}